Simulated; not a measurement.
{"formula": "Nd4Cu2O7", "space_group": "C2/m", "property": "Seebeck coefficient against doping and temperature", "of": {"carriers": "holes"}, "method": {"name": "Boltzmann equation at a constant relaxation time, on r²SCAN's bands with spin–orbit coupling", "program": "VASP 6.6.1 and BoltzTraP2 26.3.1", "known_error": "In our only tests with gaps over 1 eV in r²SCAN, on three oxides and TiCoSb, whose gaps reach 2.2 eV, it fell short of all 14 measured coefficients, typically by a third."}, "notes": ["The bands are VASP's, with its own PAW files, since our DFT code can't give spin–orbit coupling with the PAW files that we made to hold 4f in the core. So their gap without the coupling can differ from the ground state's.", "BoltzTraP2 interpolated the bands from 277 k-points that symmetry leaves distinct, and misses further points near the edges by about 1 meV.", "Each mass is that of one parabolic band with as many holes and the same conductivity or Seebeck coefficient.", "While one sign of carrier conducts, the coefficient depends on how the relaxation time changes with energy, and not on its length. The second set of values has scattering in proportion to the density of states, which in doped crystals missed measurements by more, nearly always falling short, and sometimes had the wrong sign.", "Doping only moves the Fermi level in the static crystal's bands, which is crude at 10²¹ per cm³. Phonon drag and polarons are left out, and whether the crystal can be so doped or so heated isn't calculated.", "The remaining notes are on the crystal's structure and ground state.", "Nd is calculated as trivalent, with its 4f electrons held in the core, so their moment and levels are left out. Its PAW file is pslibrary's, regenerated with an added f projector that was set by agreement with VASP.", "r²SCAN binds monovalent Cu in oxides too weakly against divalent Cu and the metal, by about 0.1 eV for each Cu atom in our test against measurement. So it makes Cu₂O unstable against CuO and Cu, though the real one is stable.", "r²SCAN puts Cu's and Ag's filled d levels too high, so such a compound's gap is typically 0.8 to 1.5 eV too narrow, and can close."], "caution": "Some of these results are doubtful; see the notes after them.", "structure": {"cell": {"a": 12.765, "b": 3.772, "c": 8.484, "beta": 109.48}, "sites": [["Nd", "4i", 0.3421, 0, 0.6812], ["Nd", "4i", 0.3573, 0, 0.1667], ["Cu", "2a", 0, 0, 0], ["Cu", "2c", 0, 0, 0.5], ["O", "2b", 0, 0.5, 0], ["O", "4i", 0.0093, 0, 0.292], ["O", "4i", 0.2534, 0, 0.8805], ["O", "4i", 0.2747, 0, 0.3846]], "relaxed_in": "r²SCAN", "starting_structure": "a calculated one from the Materials Project"}, "values": {"net_doping_per_cm3": [1e+18, 1e+19, 1e+20, 1e+21], "seebeck_coefficient_microvolt_per_K": {"300 K": [686, 488, 289, 99], "600 K": [744, 546, 347, 151], "900 K": [781, 582, 384, 188]}, "seebeck_coefficient_with_scattering_by_density_of_states_microvolt_per_K": {"300 K": [673, 475, 277, 91], "600 K": [742, 543, 346, 155], "900 K": [777, 579, 381, 184]}, "seebeck_coefficient_by_axis_microvolt_per_K": {"best conducting": {"300 K": [671, 472, 274, 74], "600 K": [715, 517, 318, 181], "900 K": [814, 616, 417, 220]}, "second": {"300 K": [711, 512, 315, 128], "600 K": [776, 578, 379, 116], "900 K": [740, 542, 343, 141]}, "third": {"300 K": [720, 522, 324, 132], "600 K": [760, 562, 363, 154], "900 K": [769, 570, 371, 162]}}, "conductivity_over_relaxation_time_1e18_per_ohm_m_s": {"300 K": [0.0083, 0.083, 0.82, 7.4], "600 K": [0.0072, 0.072, 0.71, 6.6], "900 K": [0.0064, 0.064, 0.64, 6.0]}, "conductivity_over_relaxation_time_by_axis_1e18_per_ohm_m_s": {"best conducting": {"300 K": [0.016, 0.16, 1.5, 12], "600 K": [0.011, 0.11, 1.1, 10], "900 K": [0.01, 0.1, 1.1, 11]}, "second": {"300 K": [0.0091, 0.091, 0.92, 9.9], "600 K": [0.01, 0.1, 1.0, 9.0], "900 K": [0.0086, 0.086, 0.85, 7.2]}, "third": {"300 K": [0.00023, 0.0023, 0.024, 0.27], "600 K": [0.00026, 0.0026, 0.026, 0.26], "900 K": [0.00023, 0.0023, 0.023, 0.22]}}, "fermi_level_below_the_valence_band_top_eV": {"300 K": [-0.16, -0.1, -0.03, 0.06], "600 K": [-0.35, -0.23, -0.11, 0.03], "900 K": [-0.56, -0.38, -0.2, 0.0]}, "conductivity_mass_in_electron_masses": {"300 K": [3.4, 3.4, 3.4, 3.8], "600 K": [3.9, 3.9, 4.0, 4.3], "900 K": [4.4, 4.4, 4.4, 4.7]}, "seebeck_mass_in_electron_masses": {"300 K": [4.4, 4.4, 4.3, 3.5], "600 K": [3.5, 3.5, 3.4, 3.1], "900 K": [3.1, 3.1, 3.1, 2.9]}, "highest_power_factor_over_relaxation_time_1e10_W_per_m_K2_s": {"300 K": 9.4, "600 K": 15, "900 K": 21}, "doping_at_that_power_factor_per_cm3": {"300 K": 4e+20, "600 K": 7e+20, "900 K": 1e+21}, "seebeck_coefficient_at_that_power_factor_microvolt_per_K": {"300 K": 175, "600 K": 180, "900 K": 188}, "gap_of_these_bands_eV": 1.91}, "ground_state": {"method": "r²SCAN", "program": "our DFT code", "energy_above_hull_meV_per_atom": 38, "magnetic_order_without_4f_moments": "none"}, "notes_on_the_results": {"notes": ["The bands have a gap of 1.91 eV, against a gap of 1.94 eV without spin–orbit coupling. The 4f electrons of Nd are held in the core. That leaves out their moments, which would scatter the carriers, and their levels, which may lie in the gap and trap them.", "Within 0.3 eV of their top, the valence bands have maxima at the zone-boundary point k = (0.5, 0.5, −0.5) (one valley). Here k is in the reciprocal axes of the conventional cell. Valleys with a barrier of under 15 meV between them count as one.", "The values without an axis are for grains of all orientations side by side. In so low a symmetry the axes are the conductivity's principal ones, which are found anew at each doping and temperature. It can conduct under 5% as well along the third as it does at best, so the coefficient there is of little use.", "The highest power factor is sought among the dopings of 10¹⁷ to 10²¹ per cm³ that give the coefficient the carriers' own sign, and leave the Fermi level within 0.5 eV of the gap. At 900 K it is still rising at one of those limits."]}, "run_times": {"this_property": ["VASP, r²SCAN single point (13 atoms, 30 k-points, light settings): 70 s on 4 vCPUs (Intel Xeon).", "VASP, r²SCAN single point (13 atoms, 108 k-points): 1.9 min on 16 vCPUs (AMD EPYC).", "VASP, r²SCAN single point with band energies (13 atoms, 60 k-points, bands at 137 k-points): 5.7 min on 16 vCPUs (AMD EPYC).", "VASP, r²SCAN+SOC single point with band energies, 3 runs (13 atoms, 60 k-points): from 17 min (bands at 52 k-points) to 49 min (bands at 201 k-points) on 16 vCPUs (AMD EPYC), summing to 85 min.", "BoltzTraP2, band interpolation and Boltzmann transport (13 atoms, 8 bands, 277 irreducible k-points): 7 s on 4 vCPUs (AMD EPYC).", "BoltzTraP2, band interpolation and search for valleys (13 atoms, 8 bands, 277 irreducible k-points): 3 s on 4 vCPUs (AMD EPYC).", "Together these used 25 vCPU-hours."]}}